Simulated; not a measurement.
{"formula": "FrNaF2", "space_group": "P4/nmm", "property": "refractive index and optical absorption", "method": {"name": "r²SCAN by independent particles, moved to HSE06's gap, without excitons, local fields, phonons or spin–orbit coupling", "program": "dft", "known_error": "In our tests on 54 crystals with direct gaps over 1.2 eV, it missed the refractive index measured below the gap by 3% on average, while Abbe numbers were about a quarter too high, and absorption near the edge was often only half the measured."}, "notes": ["The onsets rest on HSE06's gap, which is too narrow in such halides, and leave out excitons, which lower a real edge and so take back part of that error. In our tests on five, that gap lay from 1.5 eV under the measured edge of absorption to 0.3 above it.", "The remaining notes are on the crystal's structure and ground state.", "Nearly all the compounds of Fr from which the hull is built are copies of like elements' compounds, so a missing competing phase is likelier than usual.", "The gap of a halide in r²SCAN is typically 25 to 35% too narrow, by our tests.", "With spin–orbit coupling a gap in r²SCAN is usually too narrow, so it needn't be nearer the real one than the gap without."], "caution": "Some of these results are doubtful; see the notes after them.", "values": {"refractive_index_at_long_wavelengths": 1.52, "electronic_permittivity": 2.31, "refractive_index_at_589_nm": 1.53, "refractive_index_at_589_nm_by_polarisation": {"across c": 1.53, "along c": 1.54}, "birefringence_at_long_wavelengths": 0.007, "birefringence_at_589_nm": 0.008, "abbe_number": 74, "onset_of_direct_absorption_at_1_per_μm_eV": 7.27, "onset_above_band_gap_eV": 0.39, "onset_of_direct_absorption_at_10_per_μm_eV": 8.17, "direct_absorption_at_589_nm_per_μm": 0, "efficiency_of_an_ideal_solar_cell_0.5_μm_thick_by_direct_absorption_percent": 0.0}, "structure": {"origin_choice": 2, "cell": {"a": 4.345, "c": 8.673}, "sites": [["Fr", "2c", 0.25, 0.25, 0.3181], ["Na", "2c", 0.25, 0.25, 0.9236], ["F", "2a", 0.75, 0.25, 0], ["F", "2c", 0.25, 0.25, 0.6677]], "relaxed_in": "r²SCAN", "starting_structure": "a guess, made by putting other elements into another crystal's structure, with its cell estimated from like compounds, by learned potentials and a fit to DFT's volumes"}, "ground_state": {"method": "r²SCAN", "program": "dft", "energy_above_hull_meV_per_atom": 20, "magnetic_order": "none"}, "notes_on_the_results": {"notes": ["Every transition is moved up by 1.11 eV, which makes the least direct gap 7.15 eV, as in HSE06. The band gap in HSE06 is 6.88 eV, and without phonons nothing is absorbed between the two.", "The transition across r²SCAN's least direct gap, at Γ, is forbidden or nearly so: its Kane energy 2|p|²/m is under 0.01 eV. The first transition at that point whose mean Kane energy is 1 eV or more lies 0.10 eV higher.", "Some polarisation reaches 1 per μm at 7.25 eV, and at 7.47 eV all of them do, a spread of 0.22 eV. By axis, it is first reached at 7.25 eV across c and 7.47 eV along c.", "Up to 14 eV, the mean ε₂, smoothed by 0.1 eV, has peaks of 1.9 at 10.7 eV, 1.9 at 11.7 eV and 4.3 at 13.3 eV.", "Spin–orbit coupling, which is left out, narrows the least direct gap by 0.37 eV, and may move the onsets by as much."]}, "run_times": {"this_property": ["HSE06 single point with band energies (8 atoms, 75 k-points, bands at 3 k-points): 7 s on 16 vCPUs (AMD EPYC).", "r²SCAN single point with independent-particle optics, 2 runs (8 atoms, 100 k-points): 8 s (1 k-point for the optics, 21 empty bands) and 2.3 min (35 empty bands, k·p interpolation between the k-points) on 4 vCPUs (Intel Xeon).", "Together these used 12 vCPU-minutes."]}}